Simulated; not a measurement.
{"material": "amorphous B₀.₇In₀.₃O₁.₅ on GaN", "family": "amorphous insulators on GaN and silicon carbide", "design": {"channel": "GaN", "host": "B", "guest": "In", "share": 0.3, "nitrogen": 0}, "what": "one cell of amorphous B₀.₇In₀.₃O₁.₅", "formula": "In15B35O75", "method": "Quenched from the melt with the learned potential PET-MAD, which also gave the vibrations, and relaxed with its cell in r²SCAN (our DFT code). The gap with vibrations is from one snapshot, so its difference from the gap at rest is noisy. A gap is at Γ. It passes over one filled level for every 20 anions, and up to as many empty ones that are spread over fewer than ten atoms. The optical permittivity is from r²SCAN in VASP.", "check_against_measurements": {"summary": "Barriers for holes were compared with 18 photoemission values from three groups, mostly of simple oxides on GaN. A change of insulator within one group's values was 0.63 eV off, against 1.03 eV for predicting no change, but among the metal oxides alone it was hardly better than predicting no change. Barriers for electrons failed the same check (1.6 eV off, no better than no change), and oxynitrides, the interface's own dipole and the other properties are unchecked.", "properties": {"barrier for holes": {"bar": "missed, with an error in a change of 0.63 eV, where 0.5 was allowed and predicting no change gives 1.03", "least_change_taken_as_resolved": "0.65 eV"}}, "failed": {"barrier for electrons": "an error in a change of 1.63 eV, against a bar of 0.50 and 1.60 for predicting no change"}}, "known_limit": "Against 12 measured cases on GaN and SiC, ten of this method's conduction edges were within about 0.8 eV, as often high as low. MgO's was about 3 eV too low, and that of an oxide of Al and Ti 1.5 eV too high. So a change in the barrier for electrons between insulators was no better than predicting none.", "caveats": ["By our own rule, a cell is partly crystallised if its cations' strongest Bragg peak is over half a perfect crystal's. Glassy ones have 0.15 to 0.4 of it, and some lie between.", "The hybrid's gaps of these glasses can miss those of real films by about 2 eV either way. Silica's is 9.9 eV against a measured 8.9 (Afanas'ev and Stesmans, 2000), and MgO's barriers on GaN are 2.3 eV for holes and 0.1 for electrons, against a measured 1.2 and 2.8 (Supardan and colleagues, 2019)."], "quench_ps": 15.6, "partly_crystallised": false, "density_g_cm3": 3.622, "optical_permittivity_zz": 2.672, "gap_ev": {"r2scan": 3.331, "hse06": 4.442, "dielectric_dependent_pbe0": 6.452, "dielectric_dependent_pbe0_with_vibrations": 6.397}, "cations": {"B": {"anions_around": 3.114, "median_bond_angstrom": 1.376}, "In": {"anions_around": 5.667, "median_bond_angstrom": 2.168}}, "largest_force_left_ev_angstrom": 0.243, "structure_from_learned_potential": {"lattice_angstrom": [[11.539, 0.0, 0.0], [0.0, 11.539, 0.0], [0.0, 0.0, 11.539]], "sites_fractional": [["O", 0.7356, 0.7772, 0.5564], ["O", 0.1809, 0.0103, 0.0788], ["O", 0.4739, 0.5305, 0.0822], ["O", 0.4833, 0.4011, 0.8673], ["B", 0.4731, 0.8185, 0.8984], ["In", 0.9209, 0.1683, 0.0626], ["B", 0.7955, 0.6506, 0.0684], ["B", 0.6543, 0.7511, 0.1872], ["O", 0.3809, 0.5083, 0.5108], ["O", 0.1248, 0.5809, 0.6073], ["In", 0.9332, 0.4957, 0.9474], ["In", 0.7116, 0.1206, 0.7817], ["In", 0.2585, 0.6515, 0.7212], ["O", 0.2551, 0.8518, 0.9659], ["O", 0.0901, 0.2297, 0.0691], ["O", 0.256, 0.3314, 0.1227], ["O", 0.8784, 0.7155, 0.4246], ["B", 0.8351, 0.3493, 0.2995], ["B", 0.7826, 0.1865, 0.3125], ["B", 0.1446, 0.5236, 0.1527], ["O", 0.1131, 0.5026, 0.04], ["B", 0.3725, 0.4344, 0.8422], ["B", 0.2961, 0.321, 0.0107], ["B", 0.7605, 0.3278, 0.9639], ["O", 0.1863, 0.811, 0.1489], ["B", 0.7933, 0.6841, 0.5061], ["B", 0.4929, 0.4422, 0.1552], ["B", 0.0853, 0.9424, 0.4775], ["O", 0.5995, 0.0374, 0.0913], ["O", 0.4822, 0.4524, 0.2754], ["O", 0.1967, 0.3257, 0.6185], ["O", 0.9043, 0.6129, 0.0734], ["O", 0.7079, 0.2202, 0.9554], ["B", 0.001, 0.4823, 0.3322], ["O", 0.5501, 0.4307, 0.5857], ["In", 0.526, 0.2431, 0.9565], ["O", 0.5402, 0.8312, 0.61], ["O", 0.4808, 0.2137, 0.4408], ["B", 0.4598, 0.7572, 0.2512], ["In", 0.3289, 0.5375, 0.3415], ["O", 0.6808, 0.1423, 0.2491], ["O", 0.8066, 0.0473, 0.1169], ["O", 0.1844, 0.6374, 0.4136], ["B", 0.4913, 0.527, 0.5535], ["B", 0.2044, 0.8985, 0.0683], ["B", 0.2748, 0.0523, 0.4193], ["B", 0.5943, 0.922, 0.0547], ["O", 0.7077, 0.429, 0.977], ["In", 0.7164, 0.4854, 0.6681], ["O", 0.127, 0.9079, 0.5904], ["O", 0.1894, 0.8244, 0.7676], ["O", 0.397, 0.861, 0.8133], ["O", 0.1443, 0.2383, 0.2688], ["O", 0.2759, 0.3563, 0.3824], ["O", 0.5163, 0.0711, 0.5844], ["O", 0.5753, 0.7387, 0.2751], ["O", 0.4644, 0.7045, 0.925], ["O", 0.0064, 0.0359, 0.4704], ["B", 0.6574, 0.8337, 0.62], ["O", 0.017, 0.9405, 0.7621], ["B", 0.9226, 0.8221, 0.4084], ["B", 0.2724, 0.8876, 0.8463], ["In", 0.0603, 0.4218, 0.677], ["O", 0.2482, 0.5748, 0.1777], ["O", 0.5443, 0.1153, 0.8311], ["O", 0.8817, 0.3221, 0.9701], ["O", 0.0426, 0.8372, 0.4143], ["B", 0.8346, 0.2793, 0.6885], ["O", 0.6988, 0.9117, 0.7062], ["O", 0.8308, 0.9697, 0.8433], ["O", 0.7235, 0.3122, 0.7218], ["O", 0.7339, 0.6636, 0.965], ["O", 0.3897, 0.0261, 0.4275], ["O", 0.3385, 0.2045, 0.6857], ["B", 0.4668, 0.1006, 0.485], ["O", 0.2283, 0.6195, 0.9082], ["O", 0.341, 0.489, 0.7462], ["O", 0.7352, 0.6678, 0.1711], ["B", 0.2195, 0.2572, 0.3601], ["B", 0.4733, 0.7331, 0.5908], ["O", 0.1973, 0.963, 0.4048], ["O", 0.0721, 0.4888, 0.239], ["B", 0.7827, 0.874, 0.7836], ["O", 0.8622, 0.1657, 0.7033], ["O", 0.7836, 0.5738, 0.5328], ["O", 0.6572, 0.8453, 0.1159], ["O", 0.527, 0.3285, 0.1252], ["In", 0.4196, 0.0384, 0.7305], ["B", 0.699, 0.0726, 0.1499], ["B", 0.7687, 0.6528, 0.8346], ["O", 0.888, 0.4491, 0.3167], ["In", 0.3235, 0.6901, 0.0506], ["B", 0.1611, 0.2648, 0.1557], ["B", 0.9504, 0.9955, 0.842], ["B", 0.1155, 0.5786, 0.488], ["O", 0.0883, 0.4793, 0.8452], ["O", 0.9916, 0.0708, 0.9212], ["O", 0.542, 0.8995, 0.9506], ["In", 0.3753, 0.3314, 0.5529], ["B", 0.1099, 0.8949, 0.7045], ["O", 0.8493, 0.5622, 0.8057], ["O", 0.5359, 0.6353, 0.5617], ["B", 0.9009, 0.0268, 0.4182], ["O", 0.036, 0.4995, 0.4446], ["O", 0.2626, 0.0082, 0.82], ["O", 0.2386, 0.164, 0.4336], ["O", 0.2863, 0.4147, 0.9338], ["O", 0.1534, 0.2288, 0.7929], ["B", 0.2259, 0.2462, 0.7048], ["In", 0.5804, 0.5555, 0.9346], ["O", 0.8142, 0.7662, 0.8028], ["O", 0.3791, 0.7207, 0.3335], ["O", 0.7372, 0.3073, 0.3596], ["In", 0.1743, 0.1179, 0.9335], ["O", 0.3591, 0.7375, 0.6071], ["O", 0.3428, 0.2199, 0.9744], ["B", 0.1689, 0.517, 0.9285], ["In", 0.5619, 0.286, 0.302], ["In", 0.2108, 0.7957, 0.3253], ["O", 0.6562, 0.6185, 0.7812], ["O", 0.4247, 0.801, 0.1494], ["O", 0.8565, 0.9187, 0.3907], ["O", 0.9008, 0.367, 0.6444], ["O", 0.8341, 0.1213, 0.3967], ["O", 0.8676, 0.2525, 0.2347]]}, "structure_after_r2scan": {"lattice_angstrom": [[11.791, 0.256, -0.206], [0.256, 11.513, -0.119], [-0.206, -0.119, 11.157]], "sites_fractional": [["O", 0.736, 0.7621, 0.5455], ["O", 0.1907, 0.0062, 0.0862], ["O", 0.4681, 0.5245, 0.0714], ["O", 0.4897, 0.3769, 0.8664], ["B", 0.475, 0.811, 0.8949], ["In", 0.9101, 0.1515, 0.0504], ["B", 0.7793, 0.639, 0.0736], ["B", 0.6462, 0.7438, 0.2031], ["O", 0.4058, 0.4955, 0.5063], ["O", 0.1294, 0.5924, 0.6035], ["In", 0.9252, 0.4813, 0.9534], ["In", 0.6749, 0.119, 0.7345], ["In", 0.2749, 0.6424, 0.715], ["O", 0.2609, 0.846, 0.9621], ["O", 0.0748, 0.2217, 0.0668], ["O", 0.2385, 0.326, 0.1118], ["O", 0.9193, 0.7309, 0.4626], ["B", 0.8448, 0.344, 0.2905], ["B", 0.7843, 0.1886, 0.3123], ["B", 0.1436, 0.5308, 0.143], ["O", 0.1024, 0.5197, 0.0268], ["B", 0.3788, 0.4092, 0.84], ["B", 0.2976, 0.3058, 0.0074], ["B", 0.7565, 0.3213, 0.9671], ["O", 0.1906, 0.8052, 0.1446], ["B", 0.8302, 0.6899, 0.5279], ["B", 0.4907, 0.4443, 0.1569], ["B", 0.1001, 0.9711, 0.4754], ["O", 0.6073, 0.0341, 0.0873], ["O", 0.476, 0.4732, 0.2776], ["O", 0.162, 0.3376, 0.6289], ["O", 0.8882, 0.6035, 0.0808], ["O", 0.7084, 0.2156, 0.9615], ["B", 0.0054, 0.4843, 0.3211], ["O", 0.6026, 0.4372, 0.5118], ["In", 0.5326, 0.2239, 0.9843], ["O", 0.5454, 0.8265, 0.5967], ["O", 0.4724, 0.2318, 0.4583], ["B", 0.4577, 0.752, 0.2598], ["In", 0.3228, 0.5458, 0.3428], ["O", 0.6871, 0.1432, 0.2506], ["O", 0.8104, 0.0336, 0.1214], ["O", 0.1799, 0.6474, 0.406], ["B", 0.5184, 0.5214, 0.5208], ["B", 0.2112, 0.8936, 0.0672], ["B", 0.2797, 0.0727, 0.4295], ["B", 0.6007, 0.9149, 0.061], ["O", 0.708, 0.4262, 0.9878], ["In", 0.7306, 0.4824, 0.6535], ["O", 0.1464, 0.9386, 0.5908], ["O", 0.2014, 0.8195, 0.756], ["O", 0.4009, 0.8704, 0.8139], ["O", 0.1326, 0.255, 0.2692], ["O", 0.2524, 0.3803, 0.3905], ["O", 0.5287, 0.0903, 0.6081], ["O", 0.5702, 0.7345, 0.2929], ["O", 0.4563, 0.6952, 0.9066], ["O", 0.0206, 0.0659, 0.4665], ["B", 0.6607, 0.8273, 0.6086], ["O", 0.0181, 0.9195, 0.7492], ["B", 0.9445, 0.8416, 0.4404], ["B", 0.2771, 0.8852, 0.8411], ["In", 0.0186, 0.4551, 0.6478], ["O", 0.2486, 0.5695, 0.1676], ["O", 0.5421, 0.104, 0.8437], ["O", 0.8761, 0.3118, 0.9639], ["O", 0.056, 0.8641, 0.4125], ["B", 0.8173, 0.265, 0.6757], ["O", 0.7015, 0.9081, 0.6955], ["O", 0.8402, 0.9522, 0.8393], ["O", 0.7088, 0.3072, 0.7068], ["O", 0.7174, 0.656, 0.9659], ["O", 0.3888, 0.0442, 0.4653], ["O", 0.3109, 0.2119, 0.6914], ["B", 0.4698, 0.1232, 0.507], ["O", 0.2246, 0.6131, 0.8936], ["O", 0.3493, 0.4656, 0.7351], ["O", 0.7187, 0.6531, 0.1783], ["B", 0.2081, 0.2768, 0.3608], ["B", 0.4843, 0.7262, 0.5814], ["O", 0.2061, 0.9863, 0.3989], ["O", 0.0744, 0.5015, 0.231], ["B", 0.7817, 0.8654, 0.7812], ["O", 0.8364, 0.1482, 0.6832], ["O", 0.8459, 0.581, 0.5673], ["O", 0.6534, 0.8456, 0.1437], ["O", 0.531, 0.3295, 0.1463], ["In", 0.4049, 0.0537, 0.7443], ["B", 0.7058, 0.068, 0.1535], ["B", 0.7543, 0.6435, 0.8358], ["O", 0.9004, 0.4416, 0.3029], ["In", 0.3295, 0.6772, 0.0436], ["B", 0.1472, 0.2662, 0.1496], ["B", 0.9533, 0.975, 0.8347], ["B", 0.1161, 0.5904, 0.4812], ["O", 0.0667, 0.4933, 0.8287], ["O", 0.996, 0.0505, 0.9177], ["O", 0.5518, 0.8774, 0.9555], ["In", 0.3345, 0.3459, 0.5673], ["B", 0.1208, 0.8976, 0.6982], ["O", 0.8369, 0.5496, 0.81], ["O", 0.5496, 0.6308, 0.5436], ["B", 0.9088, 0.047, 0.4426], ["O", 0.0392, 0.5077, 0.4394], ["O", 0.2533, 0.0056, 0.8168], ["O", 0.2437, 0.187, 0.4356], ["O", 0.2971, 0.3932, 0.9252], ["O", 0.1342, 0.2275, 0.8036], ["B", 0.1964, 0.2541, 0.7134], ["In", 0.5759, 0.5381, 0.9236], ["O", 0.7979, 0.7538, 0.8043], ["O", 0.376, 0.7261, 0.3421], ["O", 0.7484, 0.3174, 0.3523], ["In", 0.1669, 0.1121, 0.9388], ["O", 0.3744, 0.7261, 0.6058], ["O", 0.35, 0.2007, 0.9873], ["B", 0.1411, 0.5388, 0.9104], ["In", 0.5717, 0.329, 0.3509], ["In", 0.2131, 0.8101, 0.3265], ["O", 0.648, 0.6064, 0.7708], ["O", 0.4264, 0.7864, 0.1491], ["O", 0.8703, 0.9345, 0.4495], ["O", 0.8844, 0.3512, 0.6361], ["O", 0.8323, 0.1323, 0.4106], ["O", 0.8721, 0.241, 0.2315]]}, "run_times": ["r²SCAN and HSE06 on the channel's crystal in our DFT code (4 atoms): 11 s on 16 vCPUs (Intel Xeon).", "melt, quench and vibrations of the glass with PET-MAD, 6 runs (125 atoms): 3,829 to 4,090 s each on 4 vCPUs (AMD EPYC).", "r²SCAN relaxation of the glass in our DFT code, 6 runs (125 atoms): 178 to 746 s each on 16 vCPUs (AMD EPYC).", "levels of the glass in our DFT code, once with HSE06 and twice with dielectric-dependent PBE0, 6 runs (125 atoms): 218 to 425 s each on 16 vCPUs (AMD EPYC, Intel Xeon).", "melt and quench of the insulator on the channel with PET-MAD, 10 runs (312 atoms): 775 to 1,679 s each on 16 vCPUs (AMD EPYC, Intel Xeon).", "r²SCAN relaxation of the stack in our DFT code, 10 runs (402 atoms): 440 to 1,027 s each on 16 vCPUs (AMD EPYC, Intel Xeon)."]}